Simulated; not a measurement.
{"formula": "Hf2Pd3Cu4", "space_group": "C2/m", "property": "relaxed structure and formation energy", "method": {"name": "r²SCAN", "program": "dft", "known_error": "On alloys and other crystals with few anions or none in our tests, it missed measured formation enthalpies by 0.05 eV per atom and volumes by 1.5% on average. Its competing phases and elements may have used any of our builds. Put on one zero, their energies agreed within 0.13 meV per atom in nine of ten, but about one magnetic run in fifty ended in another state."}, "notes": ["A learned potential took the relaxation's first steps, and DFT finished it. No distortion of lower symmetry was looked for, except any that an order of spins or orbitals brings, so the crystal may be unstable against one.", "The values with spin–orbit coupling rest on a further run, with no atom moved. All the others leave it out.", "The hull is built from a list of measured and predicted phases of these elements, in the same method. Most of those were relaxed by a learned potential and then loosely by DFT, which in a few left the potential's cell as it was.", "In our tests the cohesive energies of 22 transition metals missed by 0.4 eV per atom on average, and a compound carries its elements' errors in proportion.", "The states at the Fermi level are averaged over about 0.1 eV.", "A label such as Pd1 counts that element's sites, in the structure's order.", "The formation energy is relative to hcp Hf, fcc Pd (ferromagnetic in r²SCAN, unlike the real metal; the moments lower that metal by about 10 meV per Pd atom) and fcc Cu.", "Our list of phases has no other structure of this formula, so none was compared."], "structure": {"cell": {"a": 8.872, "b": 3.819, "c": 8.316, "beta": 110.81}, "sites": [["Hf", "4i", 0.3325, 0, 0.773], ["Pd", "2a", 0, 0, 0], ["Pd", "4i", 0.3352, 0, 0.437], ["Cu", "4i", 0.0044, 0, 0.6682], ["Cu", "4i", 0.3332, 0, 0.1075]], "relaxed_in": "r²SCAN", "before_relaxation": {"source": "a calculated one from the Alexandria database", "space_group": "C2/m", "cell": {"a": 8.981, "b": 3.854, "c": 8.39, "beta": 111.05}, "sites": [["Hf", "4i", 0.332, 0, 0.7724], ["Pd", "2a", 0, 0, 0], ["Pd", "4i", 0.3345, 0, 0.4372], ["Cu", "4i", 0.0041, 0, 0.6689], ["Cu", "4i", 0.3332, 0, 0.1082]]}}, "values": {"formation_energy_eV_per_atom": -0.416, "energy_above_hull_meV_per_atom": 88, "cohesive_energy_eV_per_atom": 4.93, "band_gap_eV": 0.0, "states_at_fermi_level_per_eV_per_atom": 0.29, "unenhanced_sommerfeld_coefficient_mJ_per_K2_per_mol_of_atoms": 0.69, "density_g_per_cm3": 11.73, "volume_Å3_per_atom": 14.63, "magnetic_order": "none", "formation_energy_with_spin_orbit_eV_per_atom": -0.418, "band_gap_with_spin_orbit_eV": 0.0, "states_at_fermi_level_with_spin_orbit_per_eV_per_atom": 0.29, "dimensions_of_bonding": 3, "is_polar": false, "nearest_neighbours_Å": {"Hf–Pd": 2.66, "Cu–Cu": 2.67}, "neighbours": {"Hf": "5 Pd (2 at 2.66, 2 at 2.73 and 1 at 2.80 Å) and 7 Cu at 2.73 to 2.80 Å [cuboctahedron]", "Pd1": "4 Hf at 2.73 Å and 8 Cu (4 at 2.75 and 4 at 2.77 Å) [cuboctahedron]", "Pd2": "3 Hf (2 at 2.66 and 1 at 2.80 Å), 6 Cu at 2.71 to 2.82 Å and 3 Pd (1 at 2.73 and 2 at 2.86 Å) [cuboctahedron]", "Cu1": "3 Cu (2 at 2.70 and 1 at 2.77 Å), 6 Pd at 2.71 to 2.82 Å and 3 Hf (1 at 2.73 and 2 at 2.77 Å) [cuboctahedron]", "Cu2": "4 Cu (2 at 2.67 and 2 at 2.70 Å), 4 Pd (1 at 2.73, 2 at 2.75 and 1 at 2.77 Å) and 4 Hf (1 at 2.77, 1 at 2.78 and 2 at 2.80 Å) [cuboctahedron]"}, "shortest_distances_of_other_pairs_Å": {"Hf–Hf": 3.82}, "lowest_mixture_of_other_formulas": [{"formula": "HfPdCu4", "space_group": "F-43m", "share_of_atoms": 0.6, "formation_energy_eV_per_atom": -0.333, "structure_is_from": "OQMD"}, {"formula": "Hf2Pd3Cu", "space_group": "P4mm", "share_of_atoms": 0.267, "formation_energy_eV_per_atom": -0.7, "structure_is_from": "OQMD"}, {"formula": "HfPd3", "space_group": "P6_3/mmc", "share_of_atoms": 0.133, "formation_energy_eV_per_atom": -0.881, "structure_is_from": "the Materials Project"}], "energy_above_that_mixture_meV_per_atom": 88}, "notes_on_the_results": {"notes": ["No lower state came from starting with parallel or opposed spins."]}, "run_times": {"relaxation_and_ground_state": ["The learned potential PET-MAD, first guess at the structure, which DFT may not use (9 atoms): 14 s on 4 vCPUs (AMD EPYC).", "r²SCAN single point, 9 runs (9 atoms): from 13 s (240 k-points, light settings) to 38 s (240 k-points, spin-polarised, light settings) on 4 vCPUs, summing to 3.4 min.", "r²SCAN single point, 5 runs: from 13 s (9 atoms, 675 k-points) to 32 s (18 atoms, 120 k-points, spin-polarised, light settings) on 16 vCPUs (AMD EPYC), summing to 1.9 min.", "r²SCAN relaxation (9 atoms, 288 k-points, 6 steps): 13 s on 16 vCPUs (AMD EPYC).", "r²SCAN single point with band energies (9 atoms, 320 k-points, bands at 482 k-points): 25 s on 16 vCPUs (AMD EPYC).", "r²SCAN single point with density of states (9 atoms, 144 k-points, 1,152-point k-mesh for the density of states): 15 s on 16 vCPUs (AMD EPYC).", "r²SCAN+SOC single point with density of states (9 atoms, 144 k-points, 1,152-point k-mesh for the density of states): 42 s on 16 vCPUs (AMD EPYC).", "Together these used 70 vCPU-minutes."]}}